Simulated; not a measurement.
{"formula": "Zn2TaN3", "space_group": "Cmc2_1", "property": "phonon spectrum", "method": {"name": "harmonic phonons by finite displacements in r²SCAN", "program": "The DFT code for the forces and phonopy 4.13 for the interpolation, with our own scripts for the force constants and sums", "known_error": "In our tests of r²SCAN on insulators without moments, the highest optical frequency at Γ, without any longitudinal shift, was typically 1.3% from the measured one (91 crystals) and the entropy at 298 K 1.2% (62), with nine in ten within about 6 and 4%, but one soft polar mode was 30% too low."}, "notes": ["The force constants are from frozen waves at 6 distinct wavevectors, on a superlattice that is at least 10 Å across.", "The LO–TO splitting is from Born charges and ε∞ found by perturbation theory with r²SCAN.", "The optical frequencies at Γ are without the shift of the longitudinal modes.", "The sums over the modes are given whether or not the crystal survives to each temperature, and leave out anharmonicity and thermal expansion.", "An instability between the calculated wavevectors could be missed, as could a weak one to a uniform strain.", "The Debye temperature is that of a Debye spectrum with the same mean frequency, and can lie far from the usual one, which rests on the sound waves.", "The dispersion's lines are in the reciprocal axes of the conventional cell, and run from Γ up to the wave that doubles the primitive cell. A point with * is interpolated, which is least sure for the lowest branches, and can make a real mode imaginary. At ζ = 0 the longitudinal modes have their shift for that direction.", "Wavevectors q are in the reciprocal axes of the conventional cell.", "The values leave out spin–orbit coupling.", "The remaining notes are on the crystal's structure and ground state.", "The gap in r²SCAN is typically 20 to 30% too narrow, by our tests."], "values": {"has_imaginary_modes": false, "highest_frequency_cm-1": 851, "optical_frequencies_at_gamma_cm-1": [97, 108, 146, 147, 149, 150, 155, 159, 172, 173, 193, 201, 215, 216, 238, 385, 403, 421, 457, 465, 474, 498, 498, 501, 524, 551, 591, 648, 669, 694, 699, 819, 845], "highest_longitudinal_frequency_at_gamma_cm-1": 847, "frequencies_at_zone_boundary_cm-1": {"q = (0, 0, 1/2)": [72, 72, 76, 76, 109, 109, 117, 117, 160, 160, 165, 165, 174, 174, 211, 211, 232, 232, 373, 373, 450, 450, 459, 459, 499, 499, 521, 521, 583, 583, 697, 697, 707, 707, 843, 843], "q = (1, 0, 0)": [79, 86, 94, 102, 106, 129, 135, 144, 149, 152, 162, 162, 163, 174, 206, 216, 225, 228, 388, 392, 419, 437, 471, 478, 478, 504, 520, 524, 570, 598, 648, 669, 702, 797, 836, 844], "q = (1/2, 1/2, 0)": [81, 86, 98, 99, 106, 127, 136, 139, 148, 150, 161, 171, 174, 174, 203, 213, 226, 226, 379, 381, 435, 435, 468, 486, 491, 501, 515, 522, 565, 592, 653, 687, 739, 754, 828, 846], "q = (1/2, 1/2, 1/2)": [100, 100, 109, 109, 122, 122, 127, 127, 130, 130, 138, 138, 187, 187, 215, 215, 226, 226, 369, 369, 444, 444, 460, 460, 484, 484, 524, 524, 589, 589, 692, 692, 725, 725, 842, 842], "q = (1, 0, 1/2)": [103, 103, 117, 117, 122, 122, 124, 124, 130, 130, 130, 130, 191, 191, 198, 198, 240, 240, 376, 376, 453, 453, 457, 457, 483, 483, 500, 500, 596, 596, 669, 669, 749, 749, 844, 844]}, "dispersion_cm-1": {"(ζ, 0, 0)": {"ζ = 0": [0, 0, 0, 97, 108, 146, 147, 150, 150, 155, 159, 173, 176, 193, 201, 215, 224, 238, 385, 416, 421, 457, 474, 476, 498, 501, 518, 524, 551, 591, 648, 669, 694, 819, 819, 845], "ζ = 1/2*": [46, 48, 90, 113, 122, 127, 129, 137, 144, 151, 162, 169, 171, 193, 200, 217, 225, 231, 393, 401, 423, 438, 469, 486, 492, 494, 519, 526, 563, 595, 648, 669, 697, 804, 831, 845], "ζ = 1": [79, 86, 94, 102, 106, 129, 135, 144, 149, 152, 162, 162, 163, 174, 206, 216, 225, 228, 388, 392, 419, 437, 471, 478, 478, 504, 520, 524, 570, 598, 648, 669, 702, 797, 836, 844]}, "(0, ζ, 0)": {"ζ = 0": [0, 0, 0, 97, 108, 146, 147, 149, 150, 155, 161, 172, 173, 201, 201, 215, 216, 238, 385, 403, 421, 465, 474, 491, 498, 498, 501, 524, 551, 606, 648, 694, 699, 773, 819, 847], "ζ = 1/2*": [67, 76, 101, 109, 113, 118, 121, 144, 145, 153, 163, 170, 180, 189, 192, 212, 225, 228, 370, 387, 436, 437, 465, 485, 496, 506, 514, 515, 564, 594, 653, 693, 734, 751, 827, 849], "ζ = 1": [79, 86, 94, 102, 106, 129, 135, 144, 149, 152, 162, 162, 163, 174, 206, 216, 225, 228, 388, 392, 419, 437, 471, 478, 478, 504, 520, 524, 570, 598, 648, 669, 702, 797, 836, 844]}, "(0, 0, ζ)": {"ζ = 0": [0, 0, 0, 97, 108, 146, 149, 150, 153, 155, 159, 172, 175, 193, 202, 215, 216, 238, 385, 403, 457, 457, 465, 474, 498, 498, 514, 524, 560, 591, 669, 694, 699, 748, 836, 845], "ζ = 1/4*": [40, 41, 81, 91, 102, 132, 133, 134, 136, 151, 161, 168, 179, 200, 206, 222, 225, 225, 378, 389, 451, 457, 461, 464, 507, 508, 511, 512, 569, 590, 682, 695, 699, 733, 840, 845], "ζ = 1/2": [72, 72, 76, 76, 109, 109, 117, 117, 160, 160, 165, 165, 174, 174, 211, 211, 232, 232, 373, 373, 450, 450, 459, 459, 499, 499, 521, 521, 583, 583, 697, 697, 707, 707, 843, 843]}}, "density_of_states": {"bin_width_cm-1": 50, "percent_of_modes": [1, 7, 20, 11, 11, 0, 0, 5, 5, 11, 6, 5, 0, 5, 4, 2, 6, 0]}, "mean_frequency_cm-1": 360, "mean_frequency_by_element_cm-1": {"Zn": 171, "Ta": 181, "N": 546}, "debye_temperature_of_the_mean_frequency_K": 691, "widest_gap_cm-1": 127, "branch_groups": [{"branches": 18, "range_cm-1": [0, 240], "kinetic_energy_percent": {"Zn": 64, "Ta": 30}}, {"branches": 10, "range_cm-1": [367, 527], "kinetic_energy_percent": {"N": 94}}, {"branches": 2, "range_cm-1": [551, 606], "kinetic_energy_percent": {"N": 94}}, {"branches": 6, "range_cm-1": [648, 851], "kinetic_energy_percent": {"N": 94}}], "zero_point_energy_meV_per_atom": 67.0, "vibrational_free_energy_meV_per_atom": {"50 K": 67, "100 K": 65, "200 K": 54, "298 K": 36, "600 K": -56, "1000 K": -232}, "vibrational_entropy_J_per_K_mol_atoms": {"50 K": 1.6, "100 K": 6.1, "200 K": 14.4, "298 K": 21.2, "600 K": 36.0, "1000 K": 48.1}, "isochoric_heat_capacity_J_per_K_mol_atoms": {"50 K": 3.9, "100 K": 9.0, "200 K": 15.2, "298 K": 18.9, "600 K": 23.0, "1000 K": 24.2}, "isochoric_specific_heat_at_298_K_J_per_g_K": 0.32, "mean_on_site_force_constant_N_per_m": {"Zn": 136, "Ta": 604, "N": 271}, "rms_displacement_along_one_axis_at_298_K_Å": {"Zn": 0.082, "Ta": 0.062, "N": 0.076}, "rms_displacement_along_one_axis_at_0_K_Å": {"Zn": 0.042, "Ta": 0.028, "N": 0.052}, "rms_displacement_by_axis_at_298_K_Å": {"Zn": {"a": 0.082, "b": 0.079, "c": 0.084}, "Ta": {"a": 0.061, "b": 0.059, "c": 0.066}, "N": {"a": 0.075, "b": 0.075, "c": 0.08}}}, "structure": {"cell": {"a": 9.798, "b": 5.733, "c": 5.376}, "sites": [["Zn", "8b", 0.1721, 0.1616, 0], ["Ta", "4a", 0, 0.3298, 0.4902], ["N", "4a", 0, 0.3462, 0.8588], ["N", "8b", 0.1596, 0.1699, 0.3776]], "relaxed_in": "r²SCAN", "starting_structure": "a calculated one from the Materials Project"}, "ground_state": {"method": "r²SCAN", "program": "dft", "energy_above_hull_meV_per_atom": 0, "magnetic_order": "none"}, "notes_on_the_results": {"notes": ["The zone's boundary is listed only where a wave doubles the cell. The softest mode there has 48% of its kinetic energy on Ta and 42% on Zn, and moves the atoms mostly along a. Zn moves furthest."]}, "run_times": {"this_property": ["r²SCAN single point, 23 runs (12 atoms, 128 k-points): 18 to 36 s each on 4 vCPUs (AMD EPYC), summing to 9.0 min.", "r²SCAN single point, 67 runs (24 atoms, 64 k-points): 13 to 24 s each on 16 vCPUs, summing to 18 min.", "r²SCAN DFPT permittivity and Born charges with their ground state (12 atoms, 90 k-points, further k-points of its own for the field's response): 26 s on 4 vCPUs (Intel Xeon 6975P-C).", "phonopy, phonon spectrum and thermal properties from given force constants (12 atoms): 4 s on 4 vCPUs (AMD EPYC).", "phonopy, phonon density of states from given force constants (12 atoms): 2 s on 4 vCPUs (AMD EPYC).", "phonopy, phonon dispersion from given force constants (12 atoms): 2 s on 4 vCPUs (AMD EPYC).", "Together these used 5.4 vCPU-hours."]}}